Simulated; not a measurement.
{"formula": "CuSO4", "space_group": "Pnma", "property": "electric field gradients and quadrupole couplings", "method": {"name": "r²SCAN", "program": "dft", "known_error": "In our tests on 74 crystals, none a known magnet or with a U, 83 quadrupole couplings lay typically 10% from the measured ones, but small ones can be far off, and in four salts with nearly degenerate d orbitals Fe's Mössbauer splittings were mostly 1.6 to 3 times too large."}, "notes": ["The gradients are for atoms at rest. Vzz is the tensor's principal value of largest size. A coupling is the size of eQVzz/h, for the isotope's tabulated quadrupole moment Q (Stone, IAEA, INDC(NDS)-0833, 2021). A site's number counts its element's sites in the structure's order.", "The gradients are those of the magnetic state, whose order, uneven filling of the orbitals or slight distortion can give a site a gradient or an asymmetry that the structure's symmetry forbids. Where it makes a site's atoms differ, the largest is given. An NQR line leaves out the hyperfine field of that order, which would split it.", "The remaining notes are on the crystal's structure and ground state.", "r²SCAN can choose the wrong magnetic order, or give one to a crystal that really has none."], "caution": "Some of these results are doubtful; see the notes after them.", "structure": {"cell": {"a": 8.385, "b": 6.662, "c": 4.878}, "sites": [["Cu", "4a", 0, 0, 0], ["S", "4c", 0.1837, 0.25, 0.447], ["O", "4c", 0.1305, 0.25, 0.7304], ["O", "4c", 0.3662, 0.25, 0.4332], ["O", "8d", 0.1334, 0.0651, 0.3059]], "relaxed_in": "r²SCAN", "starting_structure": "a measured one from the Crystallography Open Database"}, "values": {"sites": {"Cu": {"Vzz_1e21_V_per_m2": -18.9, "asymmetry": 0.24, "Vzz_axis": "at 86° to its shortest bond (to O)", "isotope": "63Cu", "quadrupole_coupling_size_MHz": 100, "highest_NQR_line_MHz": 50.7}, "S": {"Vzz_1e21_V_per_m2": -2.88, "asymmetry": 0.38, "isotope": "33S", "quadrupole_coupling_size_MHz": 4.84, "highest_NQR_line_MHz": 2.48}, "O1": {"Vzz_1e21_V_per_m2": 13.5, "asymmetry": 0.18, "isotope": "17O", "quadrupole_coupling_size_MHz": 8.36, "highest_NQR_line_MHz": 2.49}, "O2": {"Vzz_1e21_V_per_m2": 14.0, "asymmetry": 0.81, "isotope": "17O", "quadrupole_coupling_size_MHz": 8.64, "highest_NQR_line_MHz": 2.36}, "O3": {"Vzz_1e21_V_per_m2": 14.5, "asymmetry": 0.35, "isotope": "17O", "quadrupole_coupling_size_MHz": 8.99, "highest_NQR_line_MHz": 2.64}}}, "ground_state": {"method": "r²SCAN", "program": "dft", "energy_above_hull_meV_per_atom": 0, "magnetic_order": "antiferromagnetic"}, "notes_on_the_results": {"notes": ["By Löwdin's projections, Cu's d orbitals hold 9.24 electrons, and dxy + dx²−y² − (dxz + dyz)/2 − dz² is −0.66, with z along the axis of Vzz. These counts move charge from anions to cations, so they compare only between sites with like neighbours, and to about 0.03 electron. A positive imbalance makes Vzz more positive, but uneven p orbitals, which aren't counted, often outweigh it.", "Where the asymmetry is near 1, Vzz's sign and axis say little.", "The remaining notes are on the crystal's structure and ground state.", "Without a U, the gap in r²SCAN of a compound with moments on an open d shell can be several times too narrow."]}, "run_times": {"this_property": ["r²SCAN single point with electric field gradients (24 atoms, 144 k-points, spin-polarised): 31 s on 16 vCPUs (AMD EPYC).", "r²SCAN single point (24 atoms, 144 k-points, spin-polarised): 40 s on 16 vCPUs (Intel Xeon).", "Together these used 19 vCPU-minutes."]}}